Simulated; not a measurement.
{"formula": "Na3SbO3", "space_group": "I-43m", "property": "point defect", "of": {"defect": "C on O's site"}, "method": {"name": "HSE06 supercell at one k-point, with the atoms held where r²SCAN left them after a search in PBEsol, and corrected for its size", "program": "VASP 6.6.1, with our DFT code for the band gap and the permittivities, and pydefect 0.10.1 for the correction"}, "notes": ["The remaining notes are on the crystal's structure and ground state.", "The gap in r²SCAN is typically 20 to 30% too narrow, by our tests."], "caution": "Some of these results are doubtful; see the notes after them.", "values": {"host_band_gap_eV": 4.08, "stable_charges": [3, 2, 1, 0, -1, -2], "transition_levels": [{"charges": "+3/+2", "above_valence_band_eV": 0.52, "below_conduction_band_eV": 3.56}, {"charges": "+2/+1", "above_valence_band_eV": 0.88, "below_conduction_band_eV": 3.21}, {"charges": "+1/0", "above_valence_band_eV": 2.13, "below_conduction_band_eV": 1.95}, {"charges": "0/-1", "above_valence_band_eV": 3.53, "below_conduction_band_eV": 0.56}, {"charges": "-1/-2", "above_valence_band_eV": 3.8, "below_conduction_band_eV": 0.28}]}, "structure": {"cell": {"a": 9.465}, "sites": [["Na", "24g", 0.1216, 0.1216, 0.3972], ["Sb", "8c", 0.3547, 0.3547, 0.3547], ["O", "24g", 0.1304, 0.1304, 0.6486]], "relaxed_in": "r²SCAN", "starting_structure": "a calculated one from the Materials Project"}, "ground_state": {"method": "r²SCAN", "program": "our DFT code", "energy_above_hull_meV_per_atom": 0, "magnetic_order": "none"}, "notes_on_the_results": {"notes": ["Charges from +4 to −2 were calculated, in a supercell of 56 atoms whose images lie 9.5 Å apart. There, at one mean-value k-point, away from Γ, VASP relaxed 25 defect structures with PBEsol, and then, with r²SCAN, the best at each charge that the defect held. A relaxation stops, often at its first step in the second functional, once it is predicted to gain under 4 meV more in the first or 8 meV in the second, and that gain is counted. One that runs out of steps may have up to 50 meV left. The size correction (after Kumagai and Oba) uses a static permittivity of 6.5.", "VASP then ran HSE06 on seven of the defect's structures and on the perfect cell, with the atoms held. Those are the states that were stable in r²SCAN or might become so, and the hybrid hasn't tested any other charge. The valence-band top is the perfect cell's highest level, moved by r²SCAN's step from its k-point to the true top, and the gap of 4.1 eV is HSE06's by our DFT code. These values leave out spin–orbit coupling, which narrows the ground state's gap by 0.05 eV.", "As the Fermi level rises through the gap, the defect's charge goes from +3 to +2, then +1, then 0, then −1, then −2. (+3/+2) lies 0.52 eV above the valence-band top and 3.56 eV below the conduction-band bottom. (+2/+1) lies 0.88 eV above the valence-band top and 3.21 eV below the conduction-band bottom. (+1/0) lies 2.13 eV above the valence-band top and 1.95 eV below the conduction-band bottom. (0/−1) lies 3.53 eV above the valence-band top and 0.56 eV below the conduction-band bottom. (−1/−2) lies 3.80 eV above the valence-band top and 0.28 eV below the conduction-band bottom.", "Counting from the valence-band top, the study from r²SCAN's energies, in the same gap, has (+3/+2) at 0.44 eV; (+2/+1) at 0.88 eV; (+1/0) at 2.09 eV; (0/−1) at 3.03 eV; (−1/−2) at 3.72 eV.", "At a charge of −2, it has 1 Sb at 2.00 Å and 5 Na at 2.41 to 2.45 Å, where O had 1 Sb at 1.96 Å and 5 Na at 2.38 to 2.43 Å. At a charge of −1, with one unpaired electron and 74% of the atoms' spin on one C, it has 1 Sb at 2.05 Å and 5 Na at 2.43 to 2.50 Å, where O had 1 Sb at 1.96 Å and 5 Na at 2.38 to 2.43 Å. At a charge of 0, it has 2 O at 1.29 Å, 1 Sb at 2.12 Å and 1 Na at 2.40 Å, where O had 1 Sb at 1.96 Å and 5 Na at 2.38 to 2.43 Å (of which 4 Na are now 3.24 to 4.51 Å away), and lies 2.2 Å off the site, and one O atom has moved 1.6 Å towards the defect's site. At a charge of +1, with one unpaired electron and 49% of the atoms' spin on one Sb, it has 2 O at 1.29 Å, 1 Sb at 2.12 Å and 1 Na at 2.39 Å, where O had 1 Sb at 1.96 Å and 5 Na at 2.38 to 2.43 Å (of which 4 Na are now 3.21 to 4.51 Å away), and lies 2.2 Å off the site, and one O atom has moved 1.6 Å towards the defect's site. At a charge of +2, it has 2 O at 1.27 to 1.30 Å, 1 Sb at 2.14 Å and 1 Na at 2.41 Å, where O had 1 Sb at 1.96 Å and 5 Na at 2.38 to 2.43 Å (of which 4 Na are now 3.24 to 4.53 Å away), and lies 2.2 Å off the site, and one O atom has moved 1.6 Å towards the defect's site.", "At a charge of 0, HSE06 leaves a force of 1.1 eV/Å, net of any in the perfect cell, on an atom, so that state might gain up to some tenths of an eV by relaxing.", "That near the conduction-band bottom, and at so high a charge, (−1/−2) may not lie in the gap at all, given the error of the correction for the cell's size.", "At a charge of 0, +1 and +2 it has moved so far that it is really an interstitial beside a vacancy. Only the nearest neighbours are listed, so longer bonds may be left out.", "In the study in r²SCAN, the last hole at a charge of +3 is bound hardly more deeply, if at all, than one that traps itself in the perfect crystal, which gains 0.45 eV with its self-interaction avoided. So it may belong or pass to the host, and that charge may not be stable. In the study in r²SCAN, the last electron at a charge of −2 is bound hardly more deeply, if at all, than one that traps itself in the perfect crystal, which gains perhaps 0.51 eV with its self-interaction avoided. So it may belong or pass to the host, and that charge may not be stable. HSE06 often makes so wide a gap too narrow, by a few tenths of an eV or, in the widest, by over 2 eV, so levels may lie further from one edge or both than is given, and one just inside the true gap may be missed."], "on_the_method": {"known_error": "Only two deep acceptors' levels were checked, which were 0.06 and 0.13 eV deeper than measured."}}, "run_times": {"this_property": ["Our DFT code, HSE06 single point with band energies (28 atoms, 3×3×3 k-mesh, bands at 2 k-points): 69 s on 16 vCPUs (AMD EPYC).", "Our DFT code, r²SCAN single point with band energies (28 atoms, 4×4×4 k-mesh, bands at 4 k-points): 17 s on 4 vCPUs (AMD EPYC).", "Our DFT code, r²SCAN DFPT Γ-point phonons, permittivity and Born charges with their ground state (28 atoms, 3×3×3 k-mesh, further k-points of its own for the field's response): 50 s on 16 vCPUs (AMD EPYC).", "pydefect, finite-size charge corrections, 33 runs: 2 to 3 s each on 4 vCPUs (AMD EPYC), summing to 73 s.", "Its runs, timed or not, include those on the perfect crystal, and the semilocal search for the defect's structures."]}}